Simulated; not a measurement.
{"formula": "La3YRu2", "space_group": "C2/m", "property": "optical response and colour of a metal", "method": {"name": "r²SCAN", "program": "dft", "known_error": "In our tests on 21 metals, its reflectance near 633 nm missed the measured one by 4 percentage points in the median, but by 19 to 28 in copper, TiN and AuAl₂, and in an earlier test by 38 in VN."}, "notes": ["The spectrum is that of independent particles, without local fields or spin–orbit coupling. The free electrons' damping isn't calculated, but taken as 0.1 eV. The transitions between bands are smeared by 0.1 eV, and their lifetimes, which would smooth peaks and dips, are left out.", "A reflectance is a flat surface's at normal incidence, and the colour is that of its mirror reflection in daylight. They and ε are means over polarisations. The film is free-standing and has that mean ε, and the sunlight is AM1.5G. The sphere is far smaller than the wavelength, and a value for a range is a mean over photon energy.", "r²SCAN misplaces the f levels of La, so the transitions from or to them are unreliable.", "The lowest plasmon is taken as the first energy at which ε₁ rises through zero with an ε₂ under 2, or under 5 if that zero is sharp. The strongest peak of energy loss can lie far higher. Over 8 eV ε₁ often grazes zero, so the plasmon can be many eV wide, and another zero could have counted. Its energy hasn't been tested against measurement."], "values": {"unscreened_plasma_energy_of_free_electrons_eV": 2.72, "least_unscreened_plasma_energy_over_polarisations_eV": 2.06, "polarisation_of_plasmon_and_onset": "in the direction in which the crystal conducts best", "lowest_plasmon_eV": 11.57, "interband_onset_eV": null, "reflectance_percent": {"450 nm": 48, "550 nm": 48, "633 nm": 47, "650 nm": 47}, "permittivity_at_633_nm": {"ε1": 8.4, "ε2": 18}, "interband_ε2": {"0.5 eV": 42, "0.75 eV": 24, "1 eV": 17, "1.25 eV": 17, "1.5 eV": 16, "2 eV": 18, "3 eV": 19, "5 eV": 7.4}, "colour_CIELAB": {"L*": 74, "a*": 1, "b*": -1, "C*": 1}, "sunlight_absorbed_by_an_opaque_piece_percent": 50, "daylight_through_a_10_nm_film_percent": 24, "width_of_hyperbolic_range_eV": 0.0, "absorption_of_a_small_sphere_in_water_um2_per_um3": {"400 to 700 nm": 12, "700 to 1350 nm": 6.6}, "mean_interband_ε2_from_800_to_2500_nm": 21}, "structure": {"cell": {"a": 18.365, "b": 4.371, "c": 8.942, "beta": 105.7}, "sites": [["La", "4i", 0.0609, 0, 0.2024], ["La", "4i", 0.1893, 0, 0.5771], ["La", "4i", 0.3211, 0, 0.9598], ["Y", "4i", 0.4401, 0, 0.3254], ["Ru", "4i", 0.1279, 0, 0.8844], ["Ru", "4i", 0.3826, 0, 0.6171]], "relaxed_in": "r²SCAN", "starting_structure": "a calculated one from the Alexandria database"}, "ground_state": {"method": "r²SCAN", "program": "dft", "energy_above_hull_meV_per_atom": 83, "magnetic_order": "none"}, "notes_on_the_results": {"notes": ["The free electrons' plasma energy is 2.72 eV (3.1 along b, 2.9 at 21° from a and 2.1 at 37° from c). The plasmon is given for light polarised in the direction in which the crystal conducts best. That polarisation's ε₁ first rises through zero at 0.76 eV, but with an ε₂ of 26 that is too damped to count as a plasmon. The lowest zero that is sharp, or has little loss, is the plasmon at 11.57 eV.", "Up to 8 eV, the mean ε₂ of the transitions between bands has a local peak of 19 at 3.0 eV. For light polarised in the direction in which the crystal conducts best, the ε₂ of the transitions between bands is already over 1 at 0.3 eV, the lowest energy that is looked at, so no onset is given. A clear window, in which it stays under 1 just above the plasmon, is looked for only where the plasmon lies under 5 eV.", "At 633 nm, depending on the polarisation, the reflectance runs from 42 to 51%, a contrast of 9 points.", "The absorption of a small sphere of it in water has no strong, clear peak between 0.5 and 5 eV, but rises to 73 μm² per μm³ by 5 eV. The sphere's plasmon needs ε₁ near −3.5 and a small ε₂.", "From 0.63 eV to 1.44 eV, ε₁ is negative for one polarisation and positive for another, and that is the widest of several such stretches. But to count as hyperbolic it has to be larger in size than ε₂ in both, and no such range is 0.05 eV wide. Within that stretch it comes nearest at 1.10 eV, where ε is −9.6 + 13i at 22° from a and 11 + 15i at 38° from c."]}, "run_times": {"this_property": ["r²SCAN single point with independent-particle optics (12 atoms, 200 k-points, 100-point k-mesh for the optics, 274 bands, k·p interpolation between the k-points): 87 s on 16 vCPUs (AMD EPYC)."]}}